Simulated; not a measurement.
{"formula": "MgZn3S4", "space_group": "I-42m", "property": "point defect", "of": {"defect": "Zn on Mg's site"}, "method": {"name": "HSE06 supercell at one k-point, with the atoms held where r²SCAN left them after a search in PBEsol, and corrected for its size", "program": "VASP 6.6.1, with our DFT code for the band gap and the permittivities, and pydefect 0.10.1 for the correction"}, "notes": ["Charges from +2 to −2 were calculated, in a supercell of 48 atoms whose images lie 10.2 Å apart. There, at one mean-value k-point, away from Γ, VASP relaxed 16 defect structures with PBEsol, and then, with r²SCAN, the best at each charge that the defect held. A relaxation stops, often at its first step in the second functional, once it is predicted to gain under 4 meV more in the first or 8 meV in the second, and that gain is counted. One that runs out of steps may have up to 50 meV left. The size correction (after Kumagai and Oba) uses a static permittivity of 7.9 to 8.0 by axis.", "An electron that might trap itself beside it wasn't sought. Only the nearest neighbours are listed, so longer bonds may be left out.", "The remaining notes are on the crystal's structure and ground state.", "The gap in r²SCAN is typically 20 to 30% too narrow, by our tests."], "caution": "Some of these results are doubtful; see the notes after them.", "values": {"host_band_gap_eV": 3.62, "stable_charges": [0], "transition_levels": []}, "structure": {"cell": {"a": 5.459, "c": 10.907}, "sites": [["Mg", "2a", 0, 0, 0], ["Zn", "2b", 0, 0, 0.5], ["Zn", "4d", 0, 0.5, 0.25], ["S", "8i", 0.2423, 0.2423, 0.3718]], "relaxed_in": "r²SCAN", "starting_structure": "a calculated one from the Alexandria database"}, "ground_state": {"method": "r²SCAN", "program": "our DFT code", "energy_above_hull_meV_per_atom": 17, "magnetic_order": "none"}, "notes_on_the_results": {"notes": ["VASP then ran HSE06 on two of the defect's structures and on the perfect cell, with the atoms held. Those are the states that were stable in r²SCAN or might become so, and the hybrid hasn't tested any other charge. The valence-band top is the perfect cell's highest level, moved by r²SCAN's step from its k-point to the true top, and the gap of 3.6 eV is HSE06's by our DFT code.", "The defect is neutral at every Fermi level, with no level found in the gap. No positive state was found to be stable in the gap (though the crossing (+2/0) lies only 0.16 eV inside the valence band). No negative state was found to be stable in the gap.", "Counting from the valence-band top, the study from r²SCAN's energies, in the same gap, has no level in the gap.", "At a charge of 0, it has 4 S at 2.36 Å, where Mg had 4 S at 2.43 Å.", "HSE06 often makes so wide a gap too narrow, by a few tenths of an eV or, in the widest, by over 2 eV, so levels may lie further from one edge or both than is given, and one just inside the true gap may be missed."], "on_the_method": {"known_error": "This sort of defect wasn't checked systematically, but donors' levels deeper than 0.1 eV were 0.3 eV from measured ones on average, and anion vacancies' 0.5 eV."}}, "run_times": {"this_property": ["Our DFT code, r²SCAN single point (8 atoms, 75 k-points): 7 s on 4 vCPUs (AMD EPYC).", "Our DFT code, HSE06 single point (8 atoms, 75 k-points): 20 s on 16 vCPUs (AMD EPYC).", "Our DFT code, r²SCAN single point with band energies (8 atoms, 147 k-points, bands at 4 k-points): 10 s on 4 vCPUs (AMD EPYC).", "Our DFT code, r²SCAN DFPT Γ-point phonons, permittivity and Born charges with their ground state (8 atoms, 5×5×5 k-mesh, further k-points of its own for the field's response): 21 s on 16 vCPUs (AMD EPYC).", "pydefect, finite-size charge corrections, 14 runs: 2 to 3 s each on 4 vCPUs, summing to 31 s.", "Its runs, timed or not, include those on the perfect crystal, and the semilocal search for the defect's structures."]}}